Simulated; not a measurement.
{"formula": "BaZnWF7", "space_group": "P2_1/c", "property": "Bader charges", "method": {"name": "r²SCAN+U (U = 3 eV on W), with Bader's analysis of the density", "program": "our DFT code", "known_error": "In our tests on over 100 crystals, our DFT code's and VASP's mean charges of an element differed by 0.01 e in the median, and by about 0.3 e at most, in perchlorates, where our DFT code's match a calculation with all the electrons."}, "notes": ["A Bader charge is not an oxidation state: in a salt it's usually smaller, and in an alloy it also counts how the atoms share the space.", "Our own script averages the atoms' charges, and gives any maximum of the density on a bond between two like atoms of a non-metal or metalloid to those atoms.", "The values leave out spin–orbit coupling.", "The remaining notes are on the crystal's structure and ground state.", "The gap in r²SCAN+U may be too narrow, but a U on Mo or W can also open a gap in a crystal that is really a metal.", "The magnetic orders were compared without spin–orbit coupling, which is strong on W, and can change which is lowest.", "r²SCAN+U can choose the wrong magnetic order, or give one to a crystal that really has none."], "caution": "The crystal's structure or ground state is in some doubt; see the notes after the results.", "structure": {"cell": {"a": 5.656, "b": 10.124, "c": 9.765, "beta": 92.5}, "sites": [["Ba", "4e", 0.2389, 0.1759, 0.0048], ["Zn", "4e", 0.1858, 0.6061, 0.8078], ["W", "4e", 0.3044, 0.6105, 0.1825], ["F", "4e", 0.0058, 0.7123, 0.2451], ["F", "4e", 0.0984, 0.5406, 0.6282], ["F", "4e", 0.1356, 0.0635, 0.6209], ["F", "4e", 0.2375, 0.7008, 0.9909], ["F", "4e", 0.3705, 0.0466, 0.38], ["F", "4e", 0.3991, 0.538, 0.3724], ["F", "4e", 0.4752, 0.7162, 0.7463]], "relaxed_in": "r²SCAN+U (U = 3 eV on W)", "starting_structure": "a calculated one from the Alexandria database"}, "values": {"mean_charges_e": {"Ba": 1.77, "Zn": 1.51, "W": 2.21, "F": -0.78}, "mean_basin_volumes_Å3": {"Ba": 23.9, "Zn": 8.5, "W": 13.6, "F": 13.4}}, "ground_state": {"method": "r²SCAN+U", "program": "our DFT code", "energy_above_hull_meV_per_atom": 40, "magnetic_order": "antiferromagnetic", "kind_of_order_is_decided_in_this_method": false}, "notes_on_the_results": {"notes": ["The remaining notes are on the crystal's structure and ground state.", "The lowest calculated mixture of competing phases rests on the fitted energy of W, with which that metal's compounds are usually off by 0.1 eV for each of its atoms, and seldom by over 0.3. Alloys and other metal-rich compounds of W are left out in r²SCAN+U, and one of them might lower the mixture.", "The magnetic order is undecided, since the lowest states are too close to rank with confidence.", "The gap depends on the order: in r²SCAN+U and on the same k-points, another state, with a net moment of 1.5 μB per formula unit, has a gap that is 0.14 eV narrower.", "The ground state's band edges weren't searched for again with spin–orbit coupling, so its gap with that may be too wide."]}, "run_times": {"this_property": ["Our DFT code, r²SCAN+U single point with Bader charges (40 atoms, 72 k-points, spin-polarised): 3.4 min on 16 vCPUs (Intel Xeon)."]}}